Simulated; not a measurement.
{"formula": "Hf6RuGa2", "space_group": "P-62m", "property": "plasma frequency and Fermi velocity", "method": {"name": "r²SCAN", "program": "The DFT code and BoltzTraP2 26.3.1", "known_error": "In our tests on 28 metals, its plasma frequencies missed the measured ones by 13% in the median and were mostly too high, most of all in the magnets Fe and FeSn, at 1.7 and 2.6 times the measured."}, "notes": ["BoltzTraP2 interpolated the bands from 132 irreducible k-points. The sums over the Fermi surface are at 300 K, without spin–orbit coupling. The plasma frequency is Drude's, unscreened. All electrons are taken to have one mean free path λ, which isn't calculated. Correlations that make electrons heavier are left out."], "values": {"plasma_frequency_eV": 3.67, "rms_fermi_velocity_1e5_m_per_s": 3.27, "resistivity_times_mean_free_path_1e-16_ohm_m2": 13.3, "lowest_plasma_frequency_eV": 2.59, "highest_plasma_frequency_eV": 5.2, "resistivity_times_mean_free_path_along_best_axis_1e-16_ohm_m2": 8.03, "resistivity_times_mean_free_path_along_worst_axis_1e-16_ohm_m2": 19.9}, "structure": {"cell": {"a": 7.832, "c": 3.315}, "sites": [["Hf", "3f", 0.3994, 0, 0], ["Hf", "3g", 0.7387, 0, 0.5], ["Ru", "1a", 0, 0, 0], ["Ga", "2d", "1/3", "2/3", 0.5]], "relaxed_in": "r²SCAN", "starting_structure": "a calculated one from the Alexandria database"}, "ground_state": {"method": "r²SCAN", "program": "dft", "energy_above_hull_meV_per_atom": 69, "magnetic_order": "none"}, "notes_on_the_results": {"notes": ["The plasma frequency is 2.59 eV in the ab plane and 5.20 along c, with a root mean square of 3.67. On their own k-mesh, these sums have 0.95 states per eV and atom at the Fermi level.", "The resistivity times λ is 19.9 × 10⁻¹⁶ Ω m² in the ab plane and 8.03 along c, with a harmonic mean of 13.3."]}, "run_times": {"this_property": ["r²SCAN single point with band energies (9 atoms, 300 k-points, bands at 56 k-points): 79 s on 4 vCPUs (Intel Xeon).", "r²SCAN single point with band energies, 2 runs (9 atoms, 300 k-points): 39 s (bands at 132 k-points) and 64 s (bands at 320 k-points) on 16 vCPUs (Intel Xeon).", "BoltzTraP2, band interpolation and Boltzmann transport, 2 runs (9 atoms): 3 s (8 bands, 56 irreducible k-points) and 3 s (9 bands, 132 irreducible k-points) on 4 vCPUs (AMD EPYC).", "Together these used 33 vCPU-minutes."]}}